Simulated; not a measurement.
{"material": "ZnO with Be on 25% of the cation sites, as a (0001) film at 0% biaxial strain", "series": ["ZnO with n Be on cation sites, in a cell of 48 formula units, as a film at 0% strain: the number n changes", "ZnO with 12 X on cation sites, in a cell of 48 formula units, as a film at 0% strain: the element X changes", "ZnO with 12 Be on cation sites, in a cell of 48 formula units, as a film: the strain changes"], "method": "Plane-wave PAW DFT in our DFT code, with static nuclei, in a neutral periodic cell of 48 formula units, Zn36Be12O48. Structures were searched with the learned potential PET-MAD, which also proposed the steps, and relaxed on r²SCAN+rVV10's forces at the k-point (¼, ¼, ¼). Values in r²SCAN, PBEsol and LDA are each relaxed again in that functional, on its own lattice, and HSE06's are single points on the r²SCAN+rVV10 structures. Energies, gaps and charges are taken on four k-points that include Γ, after a search for lower electronic states, which also tries spin in the main method, and in the others if the gap is narrow. A gap is between the last filled and the first empty level there, a defect's included. The smooth cutoff is centred at 570 eV, or 510 eV in HSE06. The film is a bulk cell with no surfaces, whose plane is held at this strain from the same composition's stress-free wurtzite phase (positive is tensile). Its height is free. The cations are in one fixed quasi-random arrangement. Coordinations are Hoppe's effective ones, with their weighted bond lengths. The dopants' and vacancies' sites aren't searched again in the reversed state, so it can differ in energy. Uniform reversal is a climbing elastic band on which the columns of atoms along c are held in step. The atoms are otherwise free. A barrier is its top over the starting state. That top wasn't tested for a second unstable direction, so a lower way may lie beside it. The polarisation is half the charge that a reversal moves along c, by Berry phases. Those phases, and the images' and the reversed state's energies, are at (¼, ¼, ¼). The steepest slope is the field along c at which the band's own path would run downhill throughout. Nothing is relaxed in a field, so it only estimates the intrinsic coercive field. Real films switch by nuclei and moving walls, at lower fields. The free path holds no atoms, and its barrier depends on the cell's size. It was searched with PET-MAD, on which its way between the saddles rests. The other methods have only the saddle that is highest in the main one.", "known_errors": ["The checks against measurements give mean differences, for r²SCAN+rVV10 unless another method is named. Our marks were set beforehand. A value's is in brackets, and changes between compositions or stresses have to be within 50% of their size, with 80% going the right way.", "The polarisation, against the remanent one of AlScN, AlBN, AlYN, AlGdN, GaScN and ZnMgO films: 7% off on 15 values (mark 10%); the changes are 37% off; 6 of 6 go the right way. This met our marks.", "The steepest slope of a uniform reversal's energy against its polarisation, in stress-free cells, against alloy films' coercive fields: 4.0 times as large on 9 values (mark 50%). This missed our marks. In clamped AlScN it's 6 times. Films switch by nuclei and moving walls.", "That slope's relative changes, against those of coercive fields: the changes are 39% off; 12 of 14 go the right way. This met our marks.", "Barriers have no measured values. Other dopants weren't checked, nor the effects of vacancies.", "VASP's r²SCAN+rVV10 differs by 1% on 6 barriers (of 228 meV per formula unit on average).", "In undoped crystals, on 24 barriers (of 409 meV per formula unit on average), the differences from the RPA are 3% for r²SCAN+rVV10, 4% for r²SCAN, 8% for PBEsol, 4% for LDA and 2% for HSE06.", "The free path is searched twice, the second time harder, and the lower sound one is kept. ", "Our DFT code warns that the Berry phases' mesh is coarse, but 2×2×4 k-points changed 7 polarisations by 0.2% at most.", "Another quasi-random arrangement of the dopants changed 12 uniform barriers by 4% on average, and 19 meV per formula unit at most."], "starting_state": {"r²SCAN+rVV10": {"a_A": 3.089, "c_A": 4.976, "c_over_a": 1.611, "mean_u": 0.3802, "least_and_most_buckling_of_a_column_A": [0.51, 0.82], "volume_per_cation_site_A3": 20.55, "by_element": {"Zn": {"coordination": 4.0, "bond_A": 1.958, "bader_charge_e": 1.28}, "Be": {"coordination": 3.9, "bond_A": 1.686, "bader_charge_e": 1.76}, "O": {"coordination": 3.4, "bond_A": 1.843, "bader_charge_e": -1.41}}, "mean_stress_in_the_plane_GPa": 0.0}, "gap_eV": {"r²SCAN+rVV10": 2.09, "HSE06": 3.42}}, "uniform_reversal": {"by the layered hexagonal structure": {"motion": "Each buckled layer flattens, and buckles the other way.", "barrier_meV_per_formula_unit": {"r²SCAN+rVV10": 235.7, "r²SCAN": 224.1, "PBEsol": 231.6, "LDA": 257.5, "HSE06": 232.7}, "polarisation_uC_per_cm2": {"r²SCAN+rVV10": 92.6, "r²SCAN": 92.0, "PBEsol": 92.8, "LDA": 95.4}, "steepest_slope_as_a_field_there_and_back_MV_per_cm": {"r²SCAN+rVV10": [30.3, 31.9], "r²SCAN": [29.0, 30.5], "PBEsol": [29.5, 31.1], "LDA": [33.1, 34.7]}, "reversed_state's_energy_meV_per_formula_unit": {"r²SCAN+rVV10": -3.1, "r²SCAN": -3.0, "PBEsol": -2.7, "LDA": -2.7}, "r²SCAN+rVV10": {"anions'_mean_travel_against_the_cations_A": 1.193, "effective_charge_of_an_anion_over_that_travel_e": -1.99, "images": {"charge_switched_uC_per_cm2": [0.0, 2.9, 12.6, 28.8, 48.8, 71.0, 95.0, 117.5, 138.6, 157.7, 173.6, 182.5, 185.1], "energy_meV_per_formula_unit": [0.0, 4.8, 32.1, 93.1, 164.7, 217.1, 236.0, 217.2, 163.1, 90.2, 28.0, 1.7, -3.1], "largest_force_left_eV_per_A": 0.05}}, "top": {"r²SCAN+rVV10": {"a_A": 3.089, "c_A": 4.984, "c_over_a": 1.614, "mean_u": 0.5034, "least_and_most_buckling_of_a_column_A": [-0.03, 0.0], "volume_per_cation_site_A3": 20.59, "by_element": {"Zn": {"coordination": 3.4, "bond_A": 1.901, "bader_charge_e": 1.3}, "Be": {"coordination": 3.0, "bond_A": 1.557, "bader_charge_e": 1.76}, "O": {"coordination": 2.6, "bond_A": 1.735, "bader_charge_e": -1.42}}, "mean_stress_in_the_plane_GPa": -12.1}, "gap_eV": {"r²SCAN+rVV10": 2.13, "HSE06": 3.51}}}}, "lowest_free_path_found": {"search": "PET-MAD relaxed 10 paths, towards 1 reversed state. The one that was kept, by its r²SCAN+rVV10 top, began as the route by the layered hexagonal structure, taken by single columns. It has 14 high summits in PET-MAD, of which r²SCAN+rVV10 refined 1.", "barrier_meV_per_formula_unit": {"r²SCAN+rVV10": 52.4, "r²SCAN": 46.4, "PBEsol": 46.9, "LDA": 54.3, "HSE06": 38.9}, "r²SCAN+rVV10": {"barrier_eV_per_cell": 2.52, "barrier_over_the_lowest_uniform_one": 0.22, "columns_at_the_top": {"under a fifth of the way": 8, "on their way": 1, "over four fifths of the way": 15}}, "top": {"r²SCAN+rVV10": {"a_A": 3.089, "c_A": 5.09, "c_over_a": 1.648, "mean_u": 0.539, "least_and_most_buckling_of_a_column_A": [-0.88, 0.72], "volume_per_cation_site_A3": 21.02, "by_element": {"Zn": {"coordination": 3.9, "bond_A": 1.955, "bader_charge_e": 1.29}, "Be": {"coordination": 3.9, "bond_A": 1.674, "bader_charge_e": 1.76}, "O": {"coordination": 3.4, "bond_A": 1.835, "bader_charge_e": -1.41}}, "mean_stress_in_the_plane_GPa": -0.4}, "gap_eV": {"r²SCAN+rVV10": 1.92, "HSE06": 3.25}}}, "changes": {"from": "ZnO with Be on 25% of the cation sites, stress-free", "the barrier to uniform reversal by the layered hexagonal structure, in meV per formula unit": {"r²SCAN+rVV10": 54.8, "r²SCAN": 43.9, "PBEsol": 47.6, "LDA": 60.6, "HSE06": 53.4, "methods_agree_on_the_sign": "yes"}, "the barrier on the lowest free path found, in meV per formula unit": {"r²SCAN+rVV10": 0.1, "r²SCAN": 0.0, "PBEsol": 0.0, "LDA": 0.1, "HSE06": 0.6, "methods_agree_on_the_sign": "too close to tell"}, "the polarisation that reverses by the layered hexagonal structure, in μC/cm²": {"r²SCAN+rVV10": 0.0, "r²SCAN": 0.0, "PBEsol": 0.0, "LDA": -0.1, "methods_agree_on_the_sign": "too close to tell"}}, "r²SCAN+rVV10_structure_at_the_top_by_the_layered_hexagonal_structure": {"cell_A": [[9.266, 0.0, 0.0], [0.0, 10.699, 0.0], [0.0, 0.0, 9.969]], "fractional_positions": {"Zn": "0.0023 0.9856 0.9682; 0.1824 0.2427 0.9795; 0.9879 0.1735 0.2017; 0.1637 0.4286 0.1965; 0.0136 0.9945 0.4728; 0.1757 0.2509 0.4509; 0.0096 0.1613 0.7306; 0.1837 0.4200 0.7340; 0.0019 0.5243 0.9591; 0.0022 0.6717 0.2210; 0.1670 0.9020 0.2096; 0.0156 0.5013 0.4732; 0.1887 0.7468 0.4588; 0.0146 0.6848 0.7092; 0.1954 0.9174 0.7296; 0.3346 0.1554 0.2195; 0.5061 0.4257 0.2157; 0.4772 0.2529 0.4523; 0.3458 0.5055 0.9702; 0.4918 0.7633 0.9525; 0.5093 0.8897 0.2264; 0.4886 0.7463 0.4895; 0.4807 0.9230 0.7126; 0.8188 0.2452 0.9520; 0.6779 0.1748 0.2407; 0.6547 0.0035 0.4737; 0.8378 0.2546 0.4895; 0.6357 0.1838 0.7074; 0.8331 0.4213 0.7249; 0.6493 0.4823 0.9604; 0.8247 0.7553 0.9676; 0.8242 0.9091 0.2189; 0.6552 0.4911 0.4779; 0.8288 0.7473 0.4757; 0.6563 0.6525 0.7287; 0.8213 0.9227 0.7245", "Be": "0.1798 0.7624 0.9758; 0.3476 0.9988 0.9970; 0.4956 0.2295 0.9915; 0.3327 0.9933 0.4436; 0.3302 0.1806 0.7178; 0.4815 0.4179 0.7185; 0.3475 0.6608 0.2129; 0.3342 0.4971 0.4606; 0.3391 0.6619 0.7260; 0.6496 0.0096 0.9700; 0.8309 0.4297 0.2147; 0.6653 0.6535 0.2172", "O": "0.9981 0.9943 0.1982; 0.1674 0.2552 0.2225; 0.0012 0.1655 0.4563; 0.1942 0.4234 0.4715; 0.0085 0.9857 0.7457; 0.1832 0.2457 0.7114; 0.9997 0.1647 0.9794; 0.1658 0.4172 0.9623; 0.9775 0.4955 0.2121; 0.2021 0.7314 0.2374; 0.0044 0.6741 0.4420; 0.1928 0.9214 0.4695; 0.0104 0.5103 0.7228; 0.2012 0.7425 0.7014; 0.0251 0.7022 0.9914; 0.1993 0.9101 0.9725; 0.3426 0.9830 0.2012; 0.4997 0.2531 0.2377; 0.3287 0.1346 0.4459; 0.4745 0.4269 0.4455; 0.3370 0.0410 0.7449; 0.4594 0.2735 0.7053; 0.3536 0.1494 0.9956; 0.4922 0.3760 0.9916; 0.3358 0.5201 0.1917; 0.5088 0.7132 0.2201; 0.3380 0.6346 0.4792; 0.4724 0.9183 0.4662; 0.3582 0.5153 0.7457; 0.4768 0.7470 0.7248; 0.3136 0.6812 0.9652; 0.5032 0.9375 0.9753; 0.6607 0.0027 0.2556; 0.8290 0.2856 0.2130; 0.6586 0.1808 0.4812; 0.8385 0.4271 0.5031; 0.6535 0.0081 0.6922; 0.8290 0.2404 0.7322; 0.6400 0.1557 0.9691; 0.8372 0.4227 0.9407; 0.6893 0.5099 0.2223; 0.8036 0.7351 0.2043; 0.6625 0.6637 0.5069; 0.8352 0.9192 0.4760; 0.6336 0.4730 0.7186; 0.8324 0.7468 0.7422; 0.6543 0.6574 0.9435; 0.7961 0.9360 0.9703"}}, "run_times": ["one route's r²SCAN+rVV10 relaxations and elastic bands in our DFT code, with starts and steps from PET-MAD (96 atoms): 621 s on 8 vCPUs (AMD EPYC 9755).", "a search for paths with PET-MAD, and its r²SCAN+rVV10 saddles in our DFT code, 2 runs (96 atoms): 2,559 to 6,039 s each on 16 vCPUs (AMD EPYC 9755).", "r²SCAN+rVV10 single points in our DFT code, with a search for lower electronic states and Bader charges (96 atoms): 324 s on 8 vCPUs (AMD EPYC 9755).", "the phases, bands and saddle relaxed again in r²SCAN, in our DFT code, with steps from PET-MAD (96 atoms): 604 s on 8 vCPUs (AMD EPYC 9755).", "r²SCAN single points in our DFT code, with a search for lower electronic states (96 atoms): 115 s on 8 vCPUs (AMD EPYC 9755).", "the phases, bands and saddle relaxed again in PBEsol, in our DFT code, with steps from PET-MAD (96 atoms): 484 s on 8 vCPUs (AMD EPYC 9755).", "PBEsol single points in our DFT code, with a search for lower electronic states (96 atoms): 88 s on 8 vCPUs (AMD EPYC 9755).", "the phases, bands and saddle relaxed again in LDA, in our DFT code, with steps from PET-MAD (96 atoms): 323 s on 8 vCPUs (AMD EPYC 9755).", "LDA single points in our DFT code, with a search for lower electronic states (96 atoms): 55 s on 8 vCPUs (AMD EPYC 9755).", "HSE06 single points in our DFT code, with a search for lower electronic states (96 atoms): 28 s on one H100.", "r²SCAN+rVV10 single points in our DFT code, with a search for lower electronic states and Berry phases (96 atoms): 157 s on 8 vCPUs (AMD EPYC 9755).", "r²SCAN single points in our DFT code, with a search for lower electronic states and Berry phases (96 atoms): 178 s on 8 vCPUs (AMD EPYC 9755).", "PBEsol single points in our DFT code, with a search for lower electronic states and Berry phases (96 atoms): 143 s on 8 vCPUs (AMD EPYC 9755).", "LDA single points in our DFT code, with a search for lower electronic states and Berry phases (96 atoms): 147 s on 8 vCPUs (AMD EPYC 9755)."]}